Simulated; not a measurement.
{"formula": "MnCoSb", "space_group": "Fm-3m", "property": "surface energy and work function", "of": {"face": "(1 1 0)", "terminations": ["MnCoSb, with MnCoSb at 2.06 Å beneath it as cut", "MnCoSb, with MnCoSb at 2.06 Å beneath it as cut"]}, "method": {"name": "r²SCAN on a slab", "program": "dft", "known_error": "In our r²SCAN tests on four faces of Fe and Ni, work functions were 0.25 to 1.0 eV too low, and Fe's mean surface energy matched measurement; other magnets' are untested."}, "notes": ["The slab was started in the crystal's magnetic order, and no other was tried at the face.", "The surface stress is rough: in our test on one face of a metal, it went from 0.8 to 1.9 N/m with the mesh and the thickness.", "The moments are sizes, for each element's outermost atoms, however deep those lie. Each is within a sphere whose radius is about 0.4 of its atom's shortest bond, so a change in that bond at the face changes the value by that alone.", "The cut breaks 16.6 Mn–Sb (2.83 to 3.01 Å), 8.3 Co–Sb (2.56 to 2.58 Å), 8.3 Mn–Co (2.47 to 2.55 Å) and 4.2 Co–Co (2.85 Å) bonds per nm², for the two new faces together.", "The slab's two sides end in the same planes, but their atoms may lie differently, so its energy and stress are their means, and any pair of numbers has one for each.", "The slab is bare and stoichiometric. A learned potential (PET-OMat) chose its cut and starting positions, from which r²SCAN relaxed it, with its middle held. A reconstruction may have been missed, and no other thickness was tried.", "The values leave out spin–orbit coupling.", "The remaining notes are on the crystal's structure and ground state.", "r²SCAN can give a metal moments that are too large, or that the real one lacks, and can choose the wrong order.", "r²SCAN's large moments on Mn made several metals' volumes over 5% too large in our tests."], "values": {"mean_surface_energy_J_per_m2": 1.32, "work_function_eV": [4.39, 4.29], "mean_tensile_surface_stress_averaged_over_directions_N_per_m": 0.7, "outer_atoms_move_out_from_slab_middle_A": [{"Sb": {"least": 0.1, "greatest": 0.23}, "Co": -0.06, "Mn": -0.09}, {"Mn": {"least": -0.12, "greatest": 0.03}, "Co": 0.01, "Sb": {"least": 0.01, "greatest": 0.15}}], "moment_within_spheres_of_topmost_atoms_μB": [{"Co": 1.64, "Mn": 4.0}, {"Co": 1.6, "Mn": {"least": 3.68, "greatest": 4.25}}], "their_moment_within_spheres_in_the_crystal_μB": [{"Co": 0.88, "Mn": 3.81}, {"Co": 0.88, "Mn": {"least": 3.27, "greatest": 3.91}}]}, "structure": {"cell": {"a": 11.673}, "sites": [["Mn", "4a", 0, 0, 0], ["Mn", "4b", 0.5, 0.5, 0.5], ["Mn", "24d", 0, 0.25, 0.25], ["Co", "32f", 0.1222, 0.1222, 0.1222], ["Sb", "8c", 0.25, 0.25, 0.25], ["Sb", "24e", 0.2579, 0, 0]], "relaxed_in": "r²SCAN", "starting_structure": "a calculated one from the Open Quantum Materials Database", "slab": {"atoms": 72, "thickness_A": 12.4, "surface_cell": {"a": 8.25, "b": 11.67, "gamma": 90.0}}}, "ground_state": {"method": "r²SCAN", "program": "dft", "energy_above_hull_meV_per_atom": 0, "magnetic_order": "ferrimagnetic"}, "run_times": {"this_property": ["The learned potential PET-OMat, first guess at the structure, which DFT may not use (24 atoms): 11 s on 4 vCPUs (Intel Xeon).", "The learned potential PET-OMat, screening and relaxations of candidate slabs, 3 runs (at most 96 atoms): from 75 s to 2.8 min (both of those: 1 face) on 16 vCPUs, summing to 6.0 min.", "r²SCAN relaxation in a fixed cell, 5 runs (spin-polarised, cell with vacuum): from 1.8 min (48 atoms, 25 k-points, 5 steps) to 7.6 min (72 atoms, 20 k-points, 6 steps) on 16 vCPUs (AMD EPYC), summing to 22 min.", "r²SCAN single point, 8 runs (spin-polarised): from 2.0 min (24 atoms, 490 k-points) to 4.5 min (72 atoms, 35 k-points, cell with vacuum) on 16 vCPUs (AMD EPYC), summing to 24 min.", "Together these used 14 vCPU-hours.", "These runs were for 5 cuts of its faces together."]}}